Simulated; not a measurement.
{"formula": "SrAgSi", "space_group": "P-6m2", "property": "electric field gradients and quadrupole couplings", "method": {"name": "r²SCAN", "program": "dft", "known_error": "In our tests on 74 crystals, 83 quadrupole couplings of various elements lay typically 10% from the measured ones, and within 25% four times in five, though small ones can be far off."}, "notes": ["The gradients are for atoms at rest. Vzz is the tensor's principal value of largest size. A coupling is the size of eQVzz/h, for the isotope's tabulated quadrupole moment Q (Stone, IAEA, INDC(NDS)-0833, 2021)."], "caution": "Some of these results are doubtful; see the notes after them.", "structure": {"cell": {"a": 4.376, "c": 4.541}, "sites": [["Sr", "1a", 0, 0, 0], ["Ag", "1d", "1/3", "2/3", 0.5], ["Si", "1f", "2/3", "1/3", 0.5]], "relaxed_in": "r²SCAN", "starting_structure": "a calculated one from the Alexandria database"}, "values": {"sites": {"Sr": {"Vzz_1e21_V_per_m2": -2.99, "asymmetry": 0.0, "Vzz_axis": "along c", "isotope": "87Sr", "quadrupole_coupling_size_MHz": 22.0, "highest_NQR_line_MHz": 3.67}, "Ag": {"Vzz_1e21_V_per_m2": 15.4, "asymmetry": 0.0}, "Si": {"Vzz_1e21_V_per_m2": 0.08, "asymmetry": 0.0}}}, "ground_state": {"method": "r²SCAN", "program": "dft", "energy_above_hull_meV_per_atom": 97, "magnetic_order": "none"}, "notes_on_the_results": {"notes": ["At Ag and Si, a coarser mesh of k-points may change the gradient by up to a quarter, or by 0.04 × 10²¹ V/m² where it is small."]}, "run_times": {"this_property": ["r²SCAN single point with electric field gradients (3 atoms, 16,900 k-points): 6 s on 16 vCPUs (AMD EPYC).", "r²SCAN single point with electric field gradients (3 atoms, 6,498 k-points): 33 s on 4 vCPUs (Intel Xeon).", "Together these used 3.8 vCPU-minutes."]}}